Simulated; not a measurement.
{"title": "On fluorinated bixbyite In₂O₃(111), with 3.4 F per nm², one In atom takes 1 C₂H₅ in exchange for the surface's halide", "sort": "ligand exchange", "process": "A model of a step in thermal atomic layer etching. Materials and reagents are varied systematically, so this pair needn't be a known or workable etch.", "surface": "fluorinated bixbyite In₂O₃(111), with 3.4 F per nm². The reacting atom is one of the top In atoms, chosen for its bonds to F. It starts with 3 O and 3 F as neighbours, of which no F is terminal.", "notation": "Each energy is that of its equation's right side less the left, so it's negative where energy is released. What isn't in square brackets is a gas.", "series": [{"series": "On fluorides and fluorinated surfaces, a metal atom takes 1 C₂H₅ in exchange for the surface's halide", "what_changes": "the surface", "here": "fluorinated bixbyite In₂O₃(111), with 3.4 F per nm²"}, {"series": "On fluorinated bixbyite In₂O₃(111), with 3.4 F per nm², one In atom takes 1 of an anionic ligand in exchange for the surface's halide", "what_changes": "the ligand", "here": "C₂H₅"}, {"series": "On fluorinated bixbyite In₂O₃(111), with 3.4 F per nm², one In atom takes one C₂H₅ after another", "what_changes": "their number", "here": 1}], "method": {"slab": "The slab was cut from the bulk crystal, with 3 trilayers, of which the lowest is held. Some of the top layer's O were each exchanged for two F, at places that were sought with the learned potential PET-MAD and ranked in r²SCAN+rVV10. Its back has the same ending, which is held too. For this record DFT relaxed all but the 43 held atoms of the slab's 126 (In₄₈O₆₆F₁₂), in a periodic cell of 14.32 by 14.32 Å at 120° (1.78 nm²) that is 27.5 Å high.", "dft": "Plane-wave PAW DFT in our DFT code, with a cutoff of 570 eV (around which the plane waves fade out), a 2×2 mesh of k-points shifted from Γ by 0.5 and 0.5 of a step, Gaussian smearing of 0.02 eV and a dipole correction. Each gas is one molecule in a box, at the same cutoff. Structures were converged on r²SCAN+rVV10's own forces, to 0.03 eV/Å unless a doubt says otherwise, by our optimiser, in which a learned potential only chooses the next point. Each energy is then a single point with a search for lower electronic states, magnetic ones included. The values in HSE06-D3(BJ), rev-vdW-DF2, RPBE and ωB97M-V are such single points on r²SCAN+rVV10's structures, and not those methods' own minima or saddles. RPBE has no dispersion term, so can put a state that dispersion binds, as it does a large adsorbed molecule, far too high.", "search": "Each changed surface was searched with the potential PET-MAD-S 1.6, learned from r²SCAN without spin, with D3(BJ) added, in 144 to 576 relaxations from random starts, short hot dynamics, ligands placed anew and hops of anions. Only forms in which every ligand is whole and bonded to the reacting atom, and no other metal atom has moved by over 1.6 Å, were counted. Those counts include a deeper search, from new starts and with more moves of anions, for the surface without its In atom and 3 F. The vacancy was also searched without the limit on moves, which gained 0.1 eV at most. Molecules' shapes and spins were searched with the learned potential OrbMol-v2. DFT relaxed the lowest one or few of each, and its own lowest is given. A lower form may exist."}, "known_errors": ["This sort missed our check against the temperatures at which chlorosilanes and TiCl₄ begin to etch fluoride powders, which tests only an order. Over 17 cases, the energy of an atom's whole removal from one flat face in r²SCAN+rVV10 put 28 of 38 like pairs (74%) in the measured order, where the mark was 75% and chance gives 50%. Those cases rest on seven slabs, and no other ligand or sort of surface was tested.", "A search with twice the effort and another seed led DFT to a form of one of the changed surfaces over 0.1 eV lower in 11 of 46 repeated cases (by up to 1.33 eV). Those repeats were made without any deeper search. On halides, slabs with 1.5 to 2.1 times the atoms changed 12 cases' energies by 0.076 eV on average (2.1% of their mean size), and by at most 0.22. VASP, on the same structures and where it found the same total moments, changed 26 cases' energies by 0.035 eV on average (1.3% of their mean size), and by at most 0.18. A finer k-mesh changed 24 cases' energies by 0.007 eV on average (0.2% of their mean size), and by at most 0.08.", "With two or more ligands on the atom, one search alone can miss a far lower form. ", "Molecules and crystals passed our check of the changes between like cases, against measured or tabulated enthalpies, which include the vibrations that these energies lack. r²SCAN+rVV10's mean errors, with their shares of the enthalpies' mean size, were 0.17 eV (5%) for 19 sublimations of halides, 0.10 eV (9%) for 13 gaseous dimers and adducts, 0.31 eV (33%) for 9 gas reactions that each exchange two to four F for Cl (half of it from InF₃ alone) and 0.33 eV (35%) for 4 reactions that form gaseous acetylacetonates. In the first two groups its values mostly lie above the enthalpies. On r²SCAN+rVV10's structures the four shares were 4, 8, 50 and 52% in HSE06-D3(BJ); 11, 10, 39 and 46% in rev-vdW-DF2; 43, 42, 41 and 53% in RPBE; 4, 5, 35 and 24% in ωB97M-V.", "Energies are electronic ones, extrapolated to no smearing, with no zero-point, thermal or entropy terms and no spin–orbit coupling. They hold for this slab and coverage, and the slab's size wasn't varied for this case.", "These are differences between minima. No barrier was calculated, nor any decomposition of the ligands, and each gas is the one written molecule, though some would condense or form larger ones."], "values": [{"quantity": "energy to take up the last ligand from its acid", "definition": "[the starting surface] + C₂H₆ → [the surface with 1 C₂H₅ on its In atom and 1 F fewer] + HF", "eV": {"r²SCAN+rVV10": 2.08, "HSE06-D3(BJ)": 1.85, "rev-vdW-DF2": 1.89, "RPBE": 2.18, "ωB97M-V": 2.0}, "agreement": "The 4 methods with dispersion agree on the sign, and span 0.23 eV, or 11% of r²SCAN+rVV10's value. RPBE, without dispersion, has the same sign as r²SCAN+rVV10."}, {"quantity": "energy for the atom to leave with its ligands", "definition": "[the surface with 1 C₂H₅ on its In atom and 1 F fewer] → [the surface without its In atom and 3 F] + InF₂(C₂H₅)", "eV": {"r²SCAN+rVV10": 5.02, "HSE06-D3(BJ)": 4.66, "rev-vdW-DF2": 4.0, "RPBE": 2.14, "ωB97M-V": 5.08}, "agreement": "The 4 methods with dispersion agree on the sign, and span 1.08 eV, or 22% of r²SCAN+rVV10's value. RPBE, without dispersion, has the same sign as r²SCAN+rVV10."}, {"quantity": "energy for the atom to leave as its plain halide", "definition": "[the starting surface] → [the surface without its In atom and 3 F] + InF₃", "eV": {"r²SCAN+rVV10": 6.65, "HSE06-D3(BJ)": 6.17, "rev-vdW-DF2": 5.54, "RPBE": 3.88, "ωB97M-V": 6.68}, "agreement": "The 4 methods with dispersion agree on the sign, and span 1.14 eV, or 17% of r²SCAN+rVV10's value. RPBE, without dispersion, has the same sign as r²SCAN+rVV10."}, {"quantity": "energy of the whole removal from this site", "definition": "[the starting surface] + C₂H₆ → [the surface without its In atom and 3 F] + InF₂(C₂H₅) + HF", "eV": {"r²SCAN+rVV10": 7.1, "HSE06-D3(BJ)": 6.5, "rev-vdW-DF2": 5.89, "RPBE": 4.32, "ωB97M-V": 7.08}, "agreement": "The 4 methods with dispersion agree on the sign, and span 1.21 eV, or 17% of r²SCAN+rVV10's value. RPBE, without dispersion, has the same sign as r²SCAN+rVV10."}, {"quantity": "dimerisation energy of the product", "definition": "2 InF₂(C₂H₅) → (InF₂(C₂H₅))₂", "eV": {"r²SCAN+rVV10": -2.28, "HSE06-D3(BJ)": -2.05, "rev-vdW-DF2": -1.91, "RPBE": -1.43, "ωB97M-V": -2.18}, "agreement": "The 4 methods with dispersion agree on the sign, and span 0.37 eV, or 16% of r²SCAN+rVV10's value. RPBE, without dispersion, has the same sign as r²SCAN+rVV10."}, {"quantity": "energy to take up the last ligand from another reagent", "definition": "[the starting surface] + Zn(C₂H₅)₂ → [the surface with 1 C₂H₅ on its In atom and 1 F fewer] + ZnF(C₂H₅)", "eV": {"r²SCAN+rVV10": 0.77, "HSE06-D3(BJ)": 0.63, "rev-vdW-DF2": 0.62, "RPBE": 0.9, "ωB97M-V": 0.74}, "agreement": "The 4 methods with dispersion agree on the sign, and span 0.15 eV, or 19% of r²SCAN+rVV10's value. RPBE, without dispersion, has the same sign as r²SCAN+rVV10."}, {"quantity": "energy of the whole removal from this site by that reagent", "definition": "[the starting surface] + Zn(C₂H₅)₂ → [the surface without its In atom and 3 F] + InF₂(C₂H₅) + ZnF(C₂H₅)", "eV": {"r²SCAN+rVV10": 5.79, "HSE06-D3(BJ)": 5.29, "rev-vdW-DF2": 4.62, "RPBE": 3.04, "ωB97M-V": 5.82}, "agreement": "The 4 methods with dispersion agree on the sign, and span 1.20 eV, or 21% of r²SCAN+rVV10's value. RPBE, without dispersion, has the same sign as r²SCAN+rVV10."}], "notes": ["In the search for the surface with 1 C₂H₅ on its In atom and 1 F fewer, the learned potential met a form 1.78 eV below its own lowest, in which a ligand broke up or bonded to another atom than a metal's, and which DFT didn't calculate. That form was passed over, so the state may be metastable."], "states": {"about": "All of these are r²SCAN+rVV10's, unless a key names another method. An atom's number is its place in the cell, and a bonded neighbour is any atom within about 1.3 times the sum of the covalent radii. A slab's gap and edges are those of the whole thin slab at its k-points, surface states and underside included, so they aren't the material's own. Those points omit Γ, so they can overstate even the slab's gap, and serve only to compare states. Where a molecule has no bound empty level, its LUMO is a state of its box. The dipole is the whole cell's, and is positive where its positive end is on top. Numbers differ from state to state. Positions are those of the reacting atom, its ligands and their bonded neighbours, or of the atoms around a vacancy, with the vacuum along +z.", "each": [{"state": "the starting surface", "formula": "In₄₈O₆₆F₁₂", "bonded_neighbours_Å": {"In102": "O85 2.11, O86 2.11, O84 2.11, F122 2.22, F123 2.22, F121 2.22"}, "bonds_that_tie_it_to_the_surface_Å": {"In102": [2.11, 2.11, 2.11, 2.22, 2.22, 2.22]}, "bader_charges_e": {"In102": 2.03}, "gap_eV": {"r²SCAN+rVV10": 1.99, "HSE06-D3(BJ)": 2.96}, "band_edges_from_the_vacuum_eV": {"r²SCAN+rVV10": {"highest_filled": -7.25, "lowest_empty": -5.26}, "HSE06-D3(BJ)": {"highest_filled": -7.94, "lowest_empty": -4.98}}, "dipole_e_Å": 0.04, "positions_Å": "O84 15.99 0.97 12.30; O85 14.33 -1.93 12.30; O86 12.65 0.96 12.30; In102 14.32 0.00 13.16; F121 14.38 1.89 14.32; F122 12.66 -0.89 14.32; F123 15.92 -0.99 14.32"}, {"state": "the surface with 1 C₂H₅ on its In atom and 1 F fewer", "formula": "In₄₈C₂H₅O₆₆F₁₁", "other_starts_relaxed_by_dft_lie_higher_by_eV": [0.01, 0.18, 0.18], "bonded_neighbours_Å": {"In102": "O84 2.12, O85 2.18, O86 2.19, C126 2.21, F122 2.39, F121 2.42"}, "bonds_that_tie_it_to_the_surface_Å": {"In102": [2.12, 2.18, 2.19, 2.39, 2.42]}, "ligands'_bonds_to_metal_atoms_Å": ["C₂H₅: C126–In102 2.21"], "rise_from_its_starting_place_Å": 0.2, "bader_charges_e": {"In102": 1.76, "C126": -0.35, "sum over the ligands": -0.37}, "gap_eV": {"r²SCAN+rVV10": 1.86, "HSE06-D3(BJ)": 2.68}, "band_edges_from_the_vacuum_eV": {"r²SCAN+rVV10": {"highest_filled": -6.92, "lowest_empty": -5.05}, "HSE06-D3(BJ)": {"highest_filled": -7.47, "lowest_empty": -4.79}}, "dipole_e_Å": 0.22, "positions_Å": "O84 15.90 0.90 12.38; O85 14.33 -1.97 12.32; O86 12.63 0.95 12.32; In102 14.28 -0.05 13.36; F121 14.35 2.15 14.37; F122 16.17 -1.11 14.36; C126 13.05 -0.57 15.13; C127 13.85 -0.92 16.38; H128 12.45 0.34 15.33; H129 12.33 -1.38 14.94; H130 14.57 -0.14 16.61; H131 13.20 -1.05 17.25; H132 14.41 -1.85 16.25"}, {"state": "C₂H₆", "formula": "C₂H₆", "bonded_neighbours_Å": {"H1": "C2 1.09"}, "bader_charges_e": {"H1": -0.02, "C2": 0.06}}, {"state": "HF", "formula": "HF", "bonded_neighbours_Å": {"H1": "F2 0.92"}, "bader_charges_e": {"H1": 0.72, "F2": -0.72}}, {"state": "the surface without its In atom and 3 F", "formula": "In₄₇O₆₆F₉", "other_starts_relaxed_by_dft_lie_higher_by_eV": [0.38, 0.4, 0.47], "bonded_neighbours_Å": {"O86": "In110 2.06, In61 2.08, In100 2.13", "O85": "In109 2.06, In59 2.08, In101 2.13", "O84": "In108 2.06, In60 2.08, In99 2.13", "F120": "In110 2.12, In101 2.21", "F121": "In109 2.12, In99 2.21", "In110": "O86 2.06, O92 2.15, O89 2.15, O117 2.16, F120 2.12", "In109": "O85 2.06, O91 2.15, O88 2.15, O119 2.16, F121 2.12", "In108": "O84 2.06, O90 2.15, O87 2.15, O118 2.16, F122 2.12"}, "gap_eV": {"r²SCAN+rVV10": 1.71, "HSE06-D3(BJ)": 2.71}, "dipole_e_Å": 0.43, "positions_Å": "O84 16.06 0.93 12.23; O85 14.26 -1.97 12.23; O86 12.65 1.04 12.23; In108 16.14 2.71 13.27; In109 15.75 -2.93 13.27; In110 11.07 0.22 13.27; F120 12.13 -1.15 14.48; F121 16.41 -1.32 14.48"}, {"state": "InF₂(C₂H₅)", "formula": "InC₂H₅F₂", "bonded_neighbours_Å": {"In1": "F3 1.95, F2 1.95, C4 2.14"}, "bader_charges_e": {"In1": 1.65, "F2": -0.73, "F3": -0.72, "C4": -0.28}, "homo_lumo_gap_eV": {"r²SCAN+rVV10": 5.26, "HSE06-D3(BJ)": 6.12}, "positions_Å": "In1 7.15 8.26 7.86; F2 6.20 9.79 8.59; F3 6.40 7.98 6.08; C4 8.68 7.20 8.92; C5 9.06 7.88 10.23; H6 9.53 7.12 8.24; H7 8.29 6.19 9.08; H8 8.21 7.97 10.91; H9 9.46 8.89 10.07; H10 9.83 7.30 10.75"}, {"state": "InF₃", "formula": "InF₃", "bonded_neighbours_Å": {"In1": "F4 1.92, F3 1.92, F2 1.92"}, "bader_charges_e": {"In1": 2.05, "F4": -0.68}}, {"state": "(InF₂(C₂H₅))₂", "formula": "In₂C₄H₁₀F₄", "other_starts_relaxed_by_dft_lie_higher_by_eV": [0.17], "bonded_neighbours_Å": {"In1": "F2 1.94, F12 2.13, F3 2.13, C4 2.13", "In11": "F13 1.95, F12 2.13, F3 2.13, C14 2.13"}, "bader_charges_e": {"In1": 1.69, "In11": 1.69, "F13": -0.73, "C14": -0.28}}, {"state": "Zn(C₂H₅)₂", "formula": "ZnC₄H₁₀", "bonded_neighbours_Å": {"Zn1": "C2 1.93, C9 1.93"}, "bader_charges_e": {"Zn1": 0.78, "C9": -0.31}}, {"state": "ZnF(C₂H₅)", "formula": "ZnC₂H₅F", "bonded_neighbours_Å": {"Zn1": "F2 1.74, C3 1.90"}, "bader_charges_e": {"Zn1": 0.99, "F2": -0.72, "C3": -0.27}}]}, "run_times": ["r²SCAN+rVV10 relaxation in our DFT code, with the learned potential PET-MAD choosing the steps, 13 runs (122 to 132 atoms): 87 to 260 s each on 16 vCPUs (AMD EPYC).", "r²SCAN+rVV10 single point in our DFT code, with a search for lower electronic states, 13 runs (122 to 132 atoms): 194 to 321 s each on 16 vCPUs (AMD EPYC).", "search for low forms with the learned potential PET-MAD and D3(BJ), 5 runs (122 to 132 atoms): 951 to 3,901 s each on 16 vCPUs (AMD EPYC, Intel Xeon).", "search for low forms with the learned potential PET-MAD and D3(BJ) (126 atoms): 1,986 s on 32 vCPUs (AMD EPYC).", "rev-vdW-DF2 single point in our DFT code, with a search for lower electronic states, 4 runs (122 to 132 atoms): 163 to 205 s each on 16 vCPUs (AMD EPYC).", "RPBE single point in our DFT code, with a search for lower electronic states, 4 runs (122 to 132 atoms): 143 to 189 s each on 16 vCPUs (AMD EPYC).", "HSE06-D3(BJ) single point in our DFT code, with a search for lower electronic states, 2 runs (122 to 126 atoms): 30 to 31 s each on one H200.", "ωB97M-V single point in our DFT code, with a search for lower electronic states, 2 runs (122 to 126 atoms): 99 to 112 s each on one H200.", "HSE06-D3(BJ) single point in our DFT code, with a search for lower electronic states (132 atoms): 2,469 s on 32 vCPUs (Intel Xeon).", "ωB97M-V single point in our DFT code, with a search for lower electronic states (132 atoms): 5,065 s on 32 vCPUs (Intel Xeon).", "search for a molecule's low forms with the learned potential OrbMol-v2, 7 runs (2 to 19 atoms): 11 to 147 s each on 8 vCPUs (AMD EPYC, Intel Xeon).", "r²SCAN+rVV10 relaxation of a molecule in our DFT code, with the learned potential OrbMol-v2 choosing the steps, 8 runs (2 to 20 atoms): 12 to 86 s each on 16 vCPUs (AMD EPYC, Intel Xeon).", "r²SCAN+rVV10 single point of a molecule in our DFT code, with a search for lower electronic states, 6 runs (2 to 15 atoms): 32 to 140 s each on 8 vCPUs (AMD EPYC, Intel Xeon).", "rev-vdW-DF2 single point of a molecule in our DFT code, with a search for lower electronic states, 6 runs (2 to 15 atoms): 18 to 68 s each on 8 vCPUs (AMD EPYC, AMD EPYC 9755).", "RPBE single point of a molecule in our DFT code, with a search for lower electronic states, 6 runs (2 to 15 atoms): 9 to 30 s each on 8 vCPUs (AMD EPYC, AMD EPYC 9755).", "HSE06-D3(BJ) single point of a molecule in our DFT code, with a search for lower electronic states, 3 runs (2 to 8 atoms): 19 to 24 s each on 8 vCPUs (AMD EPYC).", "ωB97M-V single point of a molecule in our DFT code, with a search for lower electronic states, 3 runs (2 to 8 atoms): 58 to 66 s each on 8 vCPUs (AMD EPYC).", "HSE06-D3(BJ) single point in our DFT code, with a search for lower electronic states (122 atoms): 34 s on one H100.", "ωB97M-V single point in our DFT code, with a search for lower electronic states (122 atoms): 114 s on one H100.", "HSE06-D3(BJ) single point of a molecule in our DFT code, with a search for lower electronic states, 2 runs (10 to 20 atoms): 53 to 132 s each on 16 vCPUs (AMD EPYC 9755).", "ωB97M-V single point of a molecule in our DFT code, with a search for lower electronic states, 2 runs (10 to 20 atoms): 164 to 628 s each on 16 vCPUs (AMD EPYC 9755).", "r²SCAN+rVV10 single point of a molecule in our DFT code, with a search for lower electronic states, 2 runs (20 atoms): 89 to 110 s each on 16 vCPUs (AMD EPYC 9755, Intel Xeon).", "rev-vdW-DF2 single point of a molecule in our DFT code, with a search for lower electronic states (20 atoms): 119 s on 16 vCPUs (Intel Xeon).", "RPBE single point of a molecule in our DFT code, with a search for lower electronic states (20 atoms): 25 s on 16 vCPUs (AMD EPYC).", "HSE06-D3(BJ) single point of a molecule in our DFT code, with a search for lower electronic states, 2 runs (9 to 15 atoms): 10 to 13 s each on one H200.", "ωB97M-V single point of a molecule in our DFT code, with a search for lower electronic states, 2 runs (9 to 15 atoms): 15 to 20 s each on one H200."]}